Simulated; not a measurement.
{"material": "amorphous SiO₂/largely crystalline HfO₂ with an oxide layer of 50% Dy and 50% Zr, at 3.6×10¹⁴ cations/cm²", "family": "thinner and thicker dipole layers between amorphous silica and largely crystalline hafnia", "design": {"dopant": "Dy", "codopant": "Zr", "share": 50, "cations": 4}, "added_cations_1e14_per_cm2": {"Dy": 1.81, "Zr": 1.81}, "method": "Learned potentials made this structure. NEP89 quenched the two films, and PET-MAD relaxed them, and then, with every mass set to 25 u, melted the middle of the stack at 5000 K, held it at 3200 K for 4.5 ps, cooled it to 1400 K in 9 ps and then to 100 K, and relaxed it. r²SCAN in our DFT code at 500 eV (PAW, Γ point, dipole correction) then relaxed it for up to 12 steps, towards 0.12 eV/Å. Atoms tagged 0 stayed where the potentials put them, and those tagged 2 moved as one body. The undoped stacks' and crystalline oxides' values were calculated beforehand in our DFT code, with the same PAW files. A threshold shift is the vacuum step of a blank, which is the same stack with a layer of HfO₂, less this stack's. The learned potential is poor for open 4f shells, so it melted Y in place of Dy, and only the DFT relaxation tells the two apart. There Dy is trivalent, with its 4f electrons held in the core, so their levels are left out of the gap. The blank's layer has as many cations as this one. What HSE06 adds to the blank is taken from a blank with eight. No cell was tested for whether bonds still join the silica to the hafnia.", "check_against_measurements": "At this dose the method failed its check. With La, Al and Y, mean shifts from the blank were 0.165 V off, where predicting no shift gives 0.166, though the three came out in the measured order. From the stack with no layer, which wasn't the check's zero, they were 0.05 V off. The measured values were interpolated or scaled from other doses, and the other elements and quantities are unchecked at this one. Measured with Dy alone, in other stacks: about −0.25 V from a 1 nm cap, of which an unknown share reached the interface (Van Elshocht et al., Journal of Vacuum Science and Technology B 27, 209, 2009). No measured shift was compared for Zr.", "limits": "There is no silicon channel, gate metal or fixed charge, and the layer was put at the interface by hand. The potentials have no explicit long-range electrostatics. PET-MAD's energies favour large dipoles more than r²SCAN's do, so it probably exaggerates differences between layers. The slab's free faces can set its gap. The melt's height is fixed by an assumed volume for each oxide, which the added thickness mostly repeats.", "note": "This is one small glass. Its step scatters from glass to glass by 0.6 to 1.2 V, depending on the layer, so only the mean of many is a prediction. A state's shares are as our DFT code divides it among the atoms, and another division would give other shares.", "caution": "Some of these results are doubtful; see the notes after them.", "zero_of_the_shifts": "The blank only adds HfO₂ to HfO₂, which should shift nothing, yet its vacuum step lies 0.21 ± 0.05 V from that of the stack with no layer, for an unknown cause. So the zero of these shifts is unsure by about that much, and those from the blank were mostly more negative than the measured ones. This layer's mean shift is negative from the blank and positive from the stack with no layer, so the calculation doesn't show which way it moves a threshold.", "threshold_shift_of_all_cells_V": {"mean": -0.064, "standard_error": 0.065, "cells": 128, "mean_from_the_stack_with_no_layer": 0.15}, "r2SCAN": {"vacuum_step_hafnia_less_silica_eV": -1.261, "slab_gap_eV": 4.28, "highest_filled_state_shares": {"O": 0.94, "Si": 0.0, "Hf": 0.05, "Zr": 0.0, "Dy": 0.01}, "lowest_empty_state_shares": {"O": 0.37, "Si": 0.01, "Hf": 0.27, "Zr": 0.35, "Dy": 0.0}, "threshold_shift_V": 0.583, "largest_force_left_eV_per_angstrom": 0.106, "dopants": {"Dy": {"effective_coordination_number": 6.04, "oxygen_bond_angstrom": 2.267, "share_of_its_oxygens_on_Si": 0.0, "share_of_its_oxygens_on_Hf": 1.0}, "Zr": {"effective_coordination_number": 4.51, "oxygen_bond_angstrom": 2.019, "share_of_its_oxygens_on_Si": 0.38, "share_of_its_oxygens_on_Hf": 0.75}}, "Si_O_Si_bridges": 44, "oxygens_on_one_Si": 8, "O_O_bonds": 0}, "structure_from_the_learned_potentials": {"cell_angstrom": [10.5, 10.5, 28.0], "elements": "O Si O Si O O O O O O Si O Si O O O O Si O Si O O O Si O O Si O O O O Si Si Si O O Si O Si O O O O O O O Si Si Si O Si O Si Si O Si O O O O Si O Si Si O O O O O O Si O O Hf O O O O O O O Hf O O Hf O O Hf Hf Hf Hf O O O O O Hf O O O O O Hf O Hf Hf Hf O Hf O Hf Hf O O O Hf O Hf Hf O O O O Hf O O O O O O Hf O O Hf O O Hf O O Hf Hf O O O O O Zr Dy Dy O O O Zr O O", "tags": "10001100010110110101101110011001111100011100111000100111100001000000010011211212221112221112221121211221212112211211211221221222211222112112221111111111111", "positions_angstrom": [[1.695, 2.308, 10.835], [8.499, 0.38, 6.636], [6.005, 5.307, 8.228], [9.253, 5.872, 7.171], [8.539, 1.206, 11.073], [7.184, 3.457, 9.832], [2.183, 1.842, 8.416], [8.112, 10.235, 8.079], [0.698, 2.908, 6.496], [6.339, 9.056, 9.694], [9.8, 2.844, 7.343], [9.805, 9.782, 12.392], [0.999, 1.638, 9.538], [5.594, 0.103, 7.609], [3.512, 3.423, 12.434], [6.181, 0.732, 13.941], [1.512, 9.627, 8.085], [6.352, 8.133, 11.028], [10.091, 1.973, 8.68], [9.023, 7.423, 9.994], [6.247, 2.599, 12.032], [7.318, 10.379, 5.624], [6.338, 1.033, 9.858], [5.011, 3.802, 11.901], [4.921, 7.363, 11.067], [7.854, 5.862, 6.338], [1.434, 7.113, 6.321], [2.353, 6.613, 11.602], [2.83, 8.562, 10.032], [1.994, 0.681, 6.056], [9.397, 4.352, 7.709], [3.663, 8.182, 14.239], [9.564, 10.367, 10.908], [1.9, 3.256, 12.125], [0.286, 6.29, 13.3], [5.706, 5.063, 12.584], [5.011, 2.874, 6.421], [5.503, 6.865, 6.12], [4.252, 7.87, 6.128], [7.614, 7.114, 10.796], [6.946, 2.289, 16.503], [0.464, 0.287, 10.253], [9.069, 6.907, 8.434], [4.816, 9.271, 5.412], [9.114, 9.044, 10.08], [4.691, 4.049, 10.3], [7.174, 2.084, 10.727], [2.5, 8.381, 8.477], [2.096, 2.129, 6.812], [8.59, 2.023, 6.613], [3.387, 7.806, 11.352], [5.71, 4.23, 5.84], [5.738, 3.947, 9.104], [0.834, 6.082, 11.802], [7.712, 6.443, 14.292], [6.292, 9.644, 13.968], [1.035, 4.514, 11.577], [1.685, 7.072, 7.941], [0.053, 6.23, 6.203], [9.991, 10.393, 6.33], [1.025, 9.971, 6.555], [7.636, 9.287, 14.859], [6.66, 10.376, 8.791], [6.28, 5.552, 6.627], [3.852, 8.416, 7.595], [5.303, 1.534, 5.539], [3.381, 3.003, 6.387], [5.571, 2.79, 7.965], [1.128, 8.597, 5.726], [1.205, 2.814, 13.525], [5.718, 0.02, 5.986], [2.946, 6.941, 5.636], [8.092, 10.351, 18.871], [5.928, 5.622, 14.49], [6.402, 9.113, 20.768], [6.39, 5.18, 16.722], [6.326, 7.835, 16.866], [6.4, 3.867, 20.769], [2.428, 8.327, 15.236], [8.153, 3.54, 22.58], [8.152, 8.792, 22.581], [4.65, 4.981, 21.063], [3.105, 5.505, 16.711], [4.784, 2.387, 18.467], [9.765, 1.08, 18.444], [9.901, 9.115, 20.764], [1.159, 1.098, 22.528], [8.151, 10.23, 21.054], [10.02, 6.516, 18.489], [3.018, 1.19, 18.383], [6.47, 1.355, 18.446], [9.904, 1.14, 20.573], [4.653, 1.098, 22.527], [2.898, 3.868, 20.77], [2.959, 10.135, 17.006], [1.139, 7.742, 17.938], [4.652, 10.228, 21.055], [4.709, 10.386, 18.898], [1.149, 3.538, 22.588], [10.052, 8.102, 15.395], [9.745, 10.102, 16.956], [6.401, 6.391, 20.578], [2.901, 7.644, 22.159], [8.377, 7.704, 18.359], [2.901, 2.392, 22.155], [0.025, 2.247, 15.008], [9.902, 2.394, 22.156], [4.663, 5.196, 18.896], [1.191, 9.24, 16.538], [1.147, 8.792, 22.582], [1.151, 4.979, 21.062], [7.939, 9.132, 17.086], [0.735, 0.268, 15.035], [2.904, 1.145, 20.567], [6.353, 10.392, 17.0], [2.836, 6.325, 18.39], [4.647, 3.538, 22.583], [6.328, 6.393, 18.349], [7.069, 2.369, 14.56], [9.904, 3.864, 20.768], [8.144, 1.102, 22.525], [9.807, 5.592, 16.732], [1.157, 6.351, 22.531], [1.15, 10.231, 21.054], [1.135, 0.294, 18.83], [2.906, 6.394, 20.575], [2.9, 9.119, 20.773], [9.901, 6.39, 20.578], [8.153, 6.35, 22.533], [8.893, 3.789, 14.859], [4.752, 9.182, 17.197], [6.4, 1.141, 20.569], [4.652, 8.788, 22.581], [6.402, 7.642, 22.16], [4.374, 7.692, 18.414], [1.12, 5.291, 18.987], [9.902, 7.647, 22.157], [5.519, 3.66, 14.76], [8.905, 1.264, 14.355], [6.399, 2.393, 22.153], [8.153, 4.98, 21.06], [4.652, 6.348, 22.537], [8.191, 2.391, 18.786], [8.133, 5.272, 18.92], [4.33, 6.731, 14.32], [10.279, 6.728, 10.75], [9.536, 6.112, 14.801], [8.372, 3.89, 17.199], [4.345, 3.793, 16.834], [10.172, 2.423, 16.987], [6.445, 8.947, 12.481], [2.617, 2.447, 16.998], [9.592, 9.815, 14.297], [3.368, 8.693, 12.719], [4.914, 9.161, 14.808]]}, "structure_after_r2SCAN": {"cell_angstrom": [10.5, 10.5, 28.0], "elements": "O Si O Si O O O O O O Si O Si O O O O Si O Si O O O Si O O Si O O O O Si Si Si O O Si O Si O O O O O O O Si Si Si O Si O Si Si O Si O O O O Si O Si Si O O O O O O Si O O Hf O O O O O O O Hf O O Hf O O Hf Hf Hf Hf O O O O O Hf O O O O O Hf O Hf Hf Hf O Hf O Hf Hf O O O Hf O Hf Hf O O O O Hf O O O O O O Hf O O Hf O O Hf O O Hf Hf O O O O O Zr Dy Dy O O O Zr O O", "tags": "10001100010110110101101110011001111100011100111000100111100001000000010011211212221112221112221121211221212112211211211221221222211222112112221111111111111", "positions_angstrom": [[1.702, 2.18, 10.849], [8.499, 0.38, 6.636], [6.005, 5.307, 8.228], [9.253, 5.872, 7.171], [8.547, 1.188, 11.053], [7.185, 3.443, 9.822], [2.183, 1.842, 8.416], [8.112, 10.235, 8.079], [0.698, 2.908, 6.496], [6.316, 9.026, 9.635], [9.8, 2.844, 7.343], [9.832, 9.733, 12.341], [0.995, 1.592, 9.523], [5.594, 0.103, 7.609], [3.5, 3.378, 12.403], [6.163, 0.635, 13.81], [1.512, 9.627, 8.085], [6.308, 8.067, 10.938], [10.091, 1.973, 8.68], [8.996, 7.391, 9.989], [6.264, 2.586, 12.023], [7.318, 10.379, 5.624], [6.331, 1.014, 9.871], [4.998, 3.775, 11.887], [4.873, 7.308, 10.97], [7.854, 5.862, 6.338], [1.434, 7.113, 6.321], [2.339, 6.54, 11.502], [2.801, 8.577, 10.027], [1.994, 0.681, 6.056], [9.397, 4.352, 7.709], [3.611, 8.092, 14.165], [9.55, 10.332, 10.874], [1.895, 3.202, 12.074], [0.331, 6.152, 13.238], [5.696, 5.067, 12.497], [5.011, 2.874, 6.421], [5.503, 6.865, 6.12], [4.252, 7.87, 6.128], [7.57, 7.049, 10.732], [6.821, 2.164, 16.341], [0.433, 0.225, 10.179], [9.069, 6.907, 8.434], [4.816, 9.271, 5.412], [9.054, 9.009, 10.082], [4.679, 4.004, 10.283], [7.183, 2.07, 10.711], [2.5, 8.381, 8.477], [2.096, 2.129, 6.812], [8.59, 2.023, 6.613], [3.355, 7.754, 11.298], [5.71, 4.23, 5.84], [5.738, 3.947, 9.104], [0.834, 5.995, 11.721], [7.693, 6.337, 14.186], [6.252, 9.553, 13.859], [1.045, 4.434, 11.439], [1.685, 7.072, 7.941], [0.053, 6.23, 6.203], [9.991, 10.393, 6.33], [1.025, 9.971, 6.555], [7.592, 9.154, 14.722], [6.66, 10.376, 8.791], [6.28, 5.552, 6.627], [3.852, 8.416, 7.595], [5.303, 1.534, 5.539], [3.381, 3.003, 6.387], [5.571, 2.79, 7.965], [1.128, 8.597, 5.726], [1.178, 2.8, 13.47], [5.718, 0.02, 5.986], [2.946, 6.941, 5.636], [8.018, 10.158, 18.689], [5.899, 5.557, 14.423], [6.328, 8.902, 20.574], [6.348, 5.025, 16.558], [6.255, 7.656, 16.698], [6.326, 3.655, 20.576], [2.416, 8.203, 15.214], [8.079, 3.329, 22.386], [8.078, 8.58, 22.387], [4.576, 4.77, 20.869], [3.056, 5.285, 16.502], [4.71, 2.199, 18.293], [9.671, 0.914, 18.266], [9.827, 8.903, 20.571], [1.085, 0.887, 22.334], [8.077, 10.018, 20.861], [9.979, 6.343, 18.315], [2.956, 1.049, 18.204], [6.392, 1.169, 18.255], [9.83, 0.929, 20.38], [4.579, 0.887, 22.333], [2.824, 3.656, 20.576], [2.931, 10.043, 16.831], [1.094, 7.565, 17.802], [4.578, 10.017, 20.862], [4.647, 10.196, 18.726], [1.075, 3.327, 22.394], [9.992, 7.961, 15.32], [9.64, 9.99, 16.748], [6.327, 6.179, 20.384], [2.827, 7.433, 21.966], [8.331, 7.518, 18.174], [2.826, 2.18, 21.961], [0.016, 2.127, 14.921], [9.828, 2.183, 21.962], [4.598, 4.99, 18.694], [1.14, 9.149, 16.504], [1.073, 8.58, 22.388], [1.077, 4.768, 20.868], [7.874, 8.94, 16.912], [0.729, 0.166, 14.942], [2.83, 0.933, 20.374], [6.288, 10.209, 16.822], [2.778, 6.102, 18.18], [4.573, 3.327, 22.39], [6.253, 6.212, 18.176], [7.049, 2.285, 14.394], [9.83, 3.652, 20.575], [8.07, 0.89, 22.331], [9.764, 5.4, 16.585], [1.083, 6.14, 22.338], [1.076, 10.019, 20.861], [1.053, 0.043, 18.568], [2.832, 6.183, 20.382], [2.826, 8.908, 20.579], [9.827, 6.179, 20.384], [8.079, 6.139, 22.339], [8.832, 3.655, 14.717], [4.672, 9.011, 17.03], [6.325, 0.93, 20.375], [4.578, 8.577, 22.387], [6.328, 7.431, 21.966], [4.286, 7.493, 18.214], [1.056, 5.084, 18.795], [9.828, 7.435, 21.963], [5.488, 3.576, 14.58], [8.882, 1.143, 14.287], [6.325, 2.182, 21.959], [8.079, 4.769, 20.866], [4.577, 6.136, 22.343], [8.105, 2.202, 18.618], [8.05, 5.088, 18.747], [4.3, 6.656, 14.216], [10.25, 6.689, 10.738], [9.511, 5.965, 14.675], [8.298, 3.724, 17.043], [4.33, 3.593, 16.63], [10.112, 2.298, 16.875], [6.388, 8.865, 12.384], [2.537, 2.306, 16.833], [9.575, 9.704, 14.236], [3.293, 8.63, 12.665], [4.873, 9.08, 14.696]]}, "notes_on_the_results": {"known_limit": "Where our DFT code holds a lanthanide's 4f shell in the core, it uses pslibrary's PAW files with an added f projector. That projector was set by agreement with VASP, so a repeat in VASP isn't wholly independent. "}, "run_times": ["melt and quench of 2 cells with the learned potential PET-MAD, 64 runs (155 atoms): 1,913 to 5,503 s each on 4 vCPUs (AMD EPYC, Intel Xeon).", "r²SCAN relaxation in our DFT code, 128 runs (155 atoms): 96 to 713 s each on 16 vCPUs (AMD EPYC, Intel Xeon).", "HSE06 single point in our DFT code, 4 runs (155 atoms): 552 to 812 s each on 16 vCPUs (AMD EPYC)."]}